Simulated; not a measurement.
{"formula": "PbSn3Cl8", "space_group": "Pm-3m", "property": "Mössbauer parameters", "of": {"nucleus": "119Sn"}, "method": {"name": "r²SCAN+rVV10", "program": "dft", "known_error": "In our tests its isomer shifts missed 27 measured ones by 0.12 mm/s on average, and its splittings were typically a quarter off, and too large for tin(II)."}, "notes": ["The parameters are for atoms at rest. Velocities are for the γ ray of 23.87 keV. The splitting has the sign of eQVzz, for the excited level's tabulated quadrupole moment Q of −132 mb (Stone, IAEA, INDC(NDS)-0833, 2021).", "The isomer shift is against CaSnO₃ or SnO₂, from the density at the nucleus by a straight line that is fitted to the measured shifts of 27 sites. How well it ranks similar crystals hasn't been tested.", "Spin–orbit coupling is left out, which can move the gradients at and beside Pb and Sn. In our tests it moved some heavy elements' by next to nothing, and Bi's in Bi₂Se₃ by over half.", "The remaining notes are on the crystal's structure and ground state.", "Without spin–orbit coupling, the gap in r²SCAN+rVV10 of a halide of Tl or Pb is typically about 10% too narrow.", "With spin–orbit coupling a gap in r²SCAN+rVV10 is usually too narrow, so it needn't be nearer the real one than the gap without."], "caution": "The crystal's structure or ground state is in some doubt; see the notes after the results.", "values": {"sites": {"Sn": {"isomer_shift_mm_per_s": 4.43, "quadrupole_splitting_mm_per_s": 0.01, "Vzz_1e21_V_per_m2": -0.13, "asymmetry": 0.03, "Vzz_axis": "along ⟨100⟩"}}}, "structure": {"cell": {"a": 6.893}, "sites": [["Pb", "1a", 0, 0, 0], ["Sn", "3c", 0, 0.5, 0.5], ["Cl", "8g", 0.2515, 0.2515, 0.2515]], "relaxed_in": "r²SCAN+rVV10", "starting_structure": "a calculated one from the Alexandria database"}, "ground_state": {"method": "r²SCAN+rVV10", "program": "dft", "energy_above_hull_meV_per_atom": 63, "magnetic_order": "none"}, "notes_on_the_results": {"notes": ["By Löwdin's projections, Sn's valence shell holds 1.98 s and 1.24 p electrons, of which the p orbital along the axis of Vzz holds 0.41 electrons, and the two across it 0.41 each on average. These counts move charge from anions to cations, so they compare only between sites with like neighbours, and to about 0.03 electron. In our tests an imbalance of under 0.2 electron followed the gradient poorly. In a few test crystals an s electron was worth about +3.6 mm/s of shift, and a p electron −0.4.", "The remaining notes are on the crystal's structure and ground state.", "The crystal's relaxation began in space group R-3m with 12 atoms in the primitive cell, and ended within 0.03 Å of the higher symmetry of space group Pm-3m.", "The crystal's strongest bonds, judged by their lengths, formed layers before its relaxation, and now form a three-dimensional network."]}, "run_times": {"this_property": ["r²SCAN+rVV10 single point with electric field gradients (12 atoms, 128 k-points): 21 s on 4 vCPUs (Intel Xeon).", "r²SCAN+rVV10 single point (12 atoms, 128 k-points): 29 s on 4 vCPUs (Intel Xeon).", "Together these used 3.3 vCPU-minutes."]}}